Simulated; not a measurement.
{"formula": "RbCaScCl6", "space_group": "P-31c", "property": "Bader charges", "method": {"name": "r²SCAN+rVV10, with Bader's analysis of the density", "program": "our DFT code", "known_error": "In our tests on over 100 crystals, our DFT code's and VASP's mean charges of an element differed by 0.01 e in the median, and by about 0.3 e at most, in perchlorates, where our DFT code's match a calculation with all the electrons."}, "notes": ["A Bader charge is not an oxidation state: in a salt it's usually smaller, and in an alloy it also counts how the atoms share the space.", "Our own script averages the atoms' charges, and gives any maximum of the density on a bond between two like atoms of a non-metal or metalloid to those atoms.", "The remaining notes are on the crystal's structure and ground state.", "The gap of a halide in r²SCAN+rVV10 is typically 25 to 35% too narrow, by our tests."], "structure": {"cell": {"a": 6.852, "c": 13.732}, "sites": [["Rb", "2b", 0, 0, 0], ["Ca", "2c", "1/3", "2/3", 0.25], ["Sc", "2d", "2/3", "1/3", 0.25], ["Cl", "12i", 0.0246, 0.3851, 0.6439]], "relaxed_in": "r²SCAN+rVV10", "starting_structure": "a calculated one from the Alexandria database"}, "values": {"mean_charges_e": {"Rb": 0.89, "Ca": 1.6, "Sc": 2.03, "Cl": -0.75}, "mean_basin_volumes_Å3": {"Rb": 29.0, "Ca": 13.1, "Sc": 9.6, "Cl": 35.3}}, "ground_state": {"method": "r²SCAN+rVV10", "program": "our DFT code", "energy_above_hull_meV_per_atom": 22, "magnetic_order": "none"}, "notes_on_the_results": {"notes": ["The basins leave out 6% of the cell, where the density is under 0.001 electrons per bohr³."]}, "run_times": {"this_property": ["Our DFT code, r²SCAN+rVV10 single point with Bader charges (18 atoms, 75 k-points): 39 s on 4 vCPUs (Intel Xeon)."]}}